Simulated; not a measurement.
{"series": "Crystals of M(C16H29Si)(C7H7) (C16H29Si is Cc1c(C(C)C)c(C(C)C)c(C)[c-]1[Si](C)(C)C; C7H7 is C1=CC=C[CH-]C=C1)", "what_changes": "the metal M, or the crystal's form", "about": "These values are gathered from the members' own records, and the series may have further members that aren't given here. A pair of members is compared in the methods that have both. The methods disagree on it if two put it in opposite orders, each by more than any stated margin, and it's otherwise too close to tell if one is within that margin. Signs are counted likewise. A percentage is null where the mean size is within the margin. Agreement between methods doesn't show that they're right.", "quantities": [{"quantity": "the static energy of sublimation, in kJ/mol", "methods_and_checks": ["Plane-wave PAW DFT in VASP 6.6.1, at 520 eV, without spin–orbit coupling. rev-vdW-DF2 relaxed the crystal, with its cell and in its starting symmetry unless a mode at Γ proved clearly unstable, and the free molecule. r²SCAN-D4, r²SCAN+rVV10 and, in all but the dearest crystals, PBE0-D4 are single points on those structures. The compound is taken to stay this crystal and to evaporate whole: melting, other crystal forms, the loss of a ligand and decomposition weren't calculated, so a value doesn't show that it can be sublimed. In a check against measurements, rev-vdW-DF2 met our marks for enthalpies and temperatures, but missed our mark for changes between like compounds. They're mostly halides, carbonyls, cyclopentadienyls and β-diketonates, with no amide or alkoxide. Some vibrations, single points and gases' shapes were redone after its first scores. On 69 measured crystals the enthalpy's mean error was 13% in rev-vdW-DF2, 13% in r²SCAN-D4, 19% in r²SCAN+rVV10 and 11% in PBE0-D4, with biases of +8%, +3%, +17% and +3%. Part of that is the measurements', as two of one compound differ by 13% on average, in the 39 that have several. In rev-vdW-DF2 the change between 92 like pairs was off by 14 kJ/mol (81% of its mean size), with the right sign in 40 of the 53 changes of 10 kJ/mol or more. On 29, the kelvins at which a measured pressure is reached were off by 8%, 12%, 8% and 12%, in that order of methods, and the pressures by a mean 1.0, 1.6, 1.0 and 1.7 powers of ten. For the 16 metal-organics, hypothetical packings included, log10 of the calculated pressure over the measured one averaged +1.2, +1.9, +0.1 and +2.4, and 9 M(acac)3's entropies of sublimation were 12 to 20% too high, which r²SCAN+rVV10's high enthalpies offset. Hypothetical packings were off by 24% in 25 enthalpies and 15% in 6 temperatures, in rev-vdW-DF2. The worst temperature, ZrBr4's, was off by -44%."], "members": [{"member": "Ti(C16H29Si)(C7H7) in Cmce, hypothetical, packed as its analogue in COD 7032577", "rev-vdW-DF2": 136.0, "r²SCAN-D4": 115.6, "r²SCAN+rVV10": 138.8, "PBE0-D4": 107.0}, {"member": "Zr(C16H29Si)(C7H7) in Cmce, COD 7032577", "rev-vdW-DF2": 141.6, "r²SCAN-D4": 121.1, "r²SCAN+rVV10": 145.4, "PBE0-D4": 112.8}], "agreement": {"margin": 2.0, "all methods": {"on_each_member's_sign": {"agree": 2, "disagree": 0}, "on_each_pair's_order": {"agree": 1, "disagree": 0}}, "r²SCAN-D4 against rev-vdW-DF2": {"on_each_member's_sign": {"agree": 2, "disagree": 0}, "on_each_pair's_order": {"agree": 1, "disagree": 0}, "mean_difference": -20.5, "mean_absolute_difference_as_percent_of_the_mean_size": 14.7, "mean_absolute_difference_in_changes_between_members_as_percent_of_their_mean_size": 1.8}, "r²SCAN+rVV10 against rev-vdW-DF2": {"on_each_member's_sign": {"agree": 2, "disagree": 0}, "on_each_pair's_order": {"agree": 1, "disagree": 0}, "mean_difference": 3.3, "mean_absolute_difference_as_percent_of_the_mean_size": 2.4, "mean_absolute_difference_in_changes_between_members_as_percent_of_their_mean_size": 17.9}, "PBE0-D4 against rev-vdW-DF2": {"on_each_member's_sign": {"agree": 2, "disagree": 0}, "on_each_pair's_order": {"agree": 1, "disagree": 0}, "mean_difference": -28.9, "mean_absolute_difference_as_percent_of_the_mean_size": 20.8, "mean_absolute_difference_in_changes_between_members_as_percent_of_their_mean_size": 3.6}}}]}